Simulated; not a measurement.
{"formula": "BaS", "space_group": "Fm-3m", "property": "the electronic and static permittivities, Born charges and optical vibrations at Γ", "method": {"name": "the dielectric response, starting from the crystal as relaxed in r²SCAN", "program": "our DFT code", "run_in": "r²SCAN", "as_run": ["Our DFT code calculated the response to a field and the vibrations at Γ by perturbation theory in r²SCAN, for the relaxed crystal."], "by_quantity": ["birefringence: r²SCAN, of the electrons alone, at long wavelengths; in size", "refractive index: r²SCAN, of the electrons alone, at long wavelengths"], "in_general": "Perturbation theory gives the electronic permittivity and, except in most magnets, the Born charges. Where it can't take the ground state's functional, another stands in. Harmonic vibrations give the ions' part. Against measurements, r²SCAN's electronic permittivity was typically 5% off (HSE06's 2%), at worst 31% high or 66% low, and the top frequency 3%. Across 120 crystals, r²SCAN's static permittivity was typically 4% off below 20, and 21% above. Our DFT code gives the electrons' response and force constants. A repeat uses VASP. Our own scripts take slopes where runs give only forces or Berry phases, impose symmetry and sum rules, find the modes, and apply Gonze and Lee's formulas."}, "notes": ["Our DFT code calculated the response to a field and the vibrations at Γ by perturbation theory in r²SCAN, for the relaxed crystal."], "values": {"electronic_permittivity": 4.38, "static_permittivity": 13.1, "refractive_index": 2.092, "birefringence": 0, "lowest_optical_vibration_at_Γ_in_cm⁻¹": 146, "highest_vibration_at_Γ_without_the_longitudinal_shift_in_cm⁻¹": 146, "highest_vibration_at_Γ_with_the_longitudinal_shift_in_cm⁻¹": 253}, "structure": {"cell": {"a": 6.425}, "sites": [["Ba", "4a", 0, 0, 0], ["S", "4b", 0.5, 0.5, 0.5]], "relaxed_in": "r²SCAN", "starting_structure": "a measured one from the Crystallography Open Database"}, "notes_on_the_results": {"notes": ["Electronic permittivity ε∞, with the ions held: 4.38. Well below the gap and above the vibrations, the mean gives a refractive index of 2.092.", "Born charges in e, as means over directions: Ba +2.56, S −2.56.", "Static permittivity, with the ions free and the cell held: 13.1. The ions' part comes from the vibration at 146 cm⁻¹, whose kinetic energy is 81% S and 19% Ba.", "Optical vibrations at Γ, without the longitudinal shift, in cm⁻¹: 146* (×3). Those marked * are infrared-active. With the field that a long polar wave brings, the highest frequency in any direction is 253 cm⁻¹."]}, "run_times": {"this_calculation": ["Our DFT code, r²SCAN DFPT Γ-point phonons, permittivity and Born charges with their ground state (2 atoms, 6×6×6 k-mesh, 6×6×6 k-mesh for the field's response in a reduced basis): 81 s on 4 vCPUs (Intel Xeon)."]}}